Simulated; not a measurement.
{"formula": "RbPuSbO6", "space_group": "Imma", "property": "relaxed structure and formation energy", "method": {"name": "r²SCAN", "program": "dft", "known_error": "On compounds of Pa to Cm in our tests, with or without rVV10, it missed over 50 measured formation enthalpies by 0.07 to 0.08 eV per atom and 147 volumes by 2.2% on average."}, "notes": ["A learned potential took the relaxation's first steps, and DFT finished it. No distortion of lower symmetry was looked for, except any that an order of spins or orbitals brings, so the crystal may be unstable against one.", "The values with spin–orbit coupling rest on a further run, with no atom moved and the spins started along c. All the others leave it out. With Pa to Cm we haven't tested the coupling's effect on the formation energy against measurement, and it can differ much between functionals and between programs.", "The hull is built from a list of measured and predicted phases of these elements, in the same method. Most of those were relaxed by a learned potential and then loosely by DFT, which in a few left the potential's cell as it was.", "In our tests the cohesive energies of Th to Cm missed by up to 1 eV per atom.", "The density takes Pu's mass number as 244.", "A label such as O1 counts that element's sites, in the structure's order.", "Our list of phases has no other structure of this formula, so none was compared.", "A partly filled 5f shell has several states in r²SCAN, and a calculation can end in one that is up to 0.1 eV per atom above the lowest, with another gap and another ranking of the magnetic orders.", "The moments on plutonium are the spins alone, without the orbital moment, which opposes the spin and is usually as large or larger. The real moments on plutonium, and their order, may be quite different, or they may vanish.", "Plutonium has no stable isotope, so this crystal is radioactive.", "Its two gaps alone don't show whether spin–orbit coupling has inverted the bands.", "With spin–orbit coupling a gap in r²SCAN is usually too narrow, unless the bands are inverted, so it needn't be nearer the real one than the gap without.", "r²SCAN can choose the wrong magnetic order, or give one to a crystal that really has none."], "structure": {"cell": {"a": 7.26, "b": 7.761, "c": 10.686}, "sites": [["Rb", "4e", 0, 0.25, 0.6069], ["Pu", "4a", 0, 0, 0], ["Sb", "4c", 0.25, 0.25, 0.25], ["O", "4e", 0, 0.25, 0.318], ["O", "4e", 0, 0.25, 0.9287], ["O", "16j", 0.1984, 0.0651, 0.1259]], "relaxed_in": "r²SCAN", "before_relaxation": {"source": "a calculated one from the Alexandria database", "space_group": "Imma", "cell": {"a": 7.372, "b": 7.849, "c": 10.816}, "sites": [["Rb", "4e", 0, 0.25, 0.6025], ["Pu", "4a", 0, 0, 0], ["Sb", "4c", 0.25, 0.25, 0.25], ["O", "4e", 0, 0.25, 0.3195], ["O", "4e", 0, 0.25, 0.934], ["O", "16j", 0.1973, 0.0653, 0.1249]]}}, "values": {"formation_energy_eV_per_atom": -2.132, "energy_above_hull_meV_per_atom": 64, "cohesive_energy_eV_per_atom": 4.75, "band_gap_eV": 0.72, "gap_is_direct": false, "least_direct_gap_eV": 0.8, "density_g_per_cm3": 6.04, "volume_Å3_per_atom": 16.73, "magnetic_order": "antiferromagnetic", "kind_of_order_is_decided_in_this_method": true, "net_moment_μB_per_formula_unit": 0.0, "formation_energy_with_spin_orbit_eV_per_atom": -2.179, "band_gap_with_spin_orbit_eV": 0.47, "dimensions_of_bonding": 3, "is_polar": false, "nearest_neighbours_Å": {"Sb–O": 1.96, "Pu–O": 2.03, "Rb–O": 3.09}, "neighbours": {"Rb": "12 O at 3.09 to 3.65 Å [6 more O at 3.96 to 4.03 Å]", "Pu": "6 O (4 at 2.03 and 2 at 2.08 Å) [PuO₆ octahedron]", "Sb": "6 O (2 at 1.96 and 4 at 1.99 Å) [SbO₆ octahedron, angles 86 to 94°]", "O1": "2 Sb at 1.96 Å (136° apart) and 1 Rb at 3.09 Å", "O2": "2 Pu at 2.08 Å (137° apart) and 3 Rb (1 at 3.44 and 2 at 3.65 Å)", "O3": "1 Sb at 1.99 Å, 1 Pu at 2.03 Å and 2 Rb at 3.29 and 3.61 Å"}, "shortest_distances_of_other_pairs_Å": {"Sb–Sb": 3.63, "Pu–Sb": 3.77, "Pu–Pu": 3.88}, "lowest_mixture_of_other_formulas": [{"formula": "Rb2Sb4O11", "space_group": "C2/m", "share_of_atoms": 0.472, "formation_energy_eV_per_atom": -1.681, "structure_is_from": "the Materials Project"}, {"formula": "RbPuO4", "space_group": "P2_1/c", "share_of_atoms": 0.333, "formation_energy_eV_per_atom": -2.411, "structure_is_by_analogy": true}, {"formula": "PuO2", "space_group": "Fm-3m", "share_of_atoms": 0.167, "formation_energy_eV_per_atom": -3.581, "structure_is_from": "the Materials Project"}, {"formula": "O2", "space_group": "C2/m", "share_of_atoms": 0.028, "formation_energy_eV_per_atom": -0.028, "structure_is_from": "the Materials Project"}], "energy_above_that_mixture_meV_per_atom": 64}, "notes_on_the_results": {"notes": ["Through its 6 O, Pu shares corners with 2 Pu (Pu–O–Pu 137°) and 4 Sb. Through its 6 O, Sb shares corners with 4 Pu and 2 Sb (Sb–O–Sb 136°). That count leaves out Rb.", "The formation energy is relative to bcc Rb, distorted δ-Pu (not its usual form, antiferromagnetic in r²SCAN, unlike the real metal), rhombohedral Sb and O₂ molecules.", "The band gap is indirect, from the zone-boundary point k = (0, 0.5, 0.5) to the zone-boundary point k = (0, 0, 1). The least direct gap lies at the zone-boundary point k = (0, 0, 1). r²SCAN puts the filled 5f levels of plutonium too high and the empty ones too low, so the real gap may be much wider than r²SCAN's, as it was by 1.5 to 2 eV in our tests of three dioxides. Here k is in the reciprocal axes of the conventional cell."]}, "run_times": {"relaxation_and_ground_state": ["The learned potential PET-OMat, first guess at the structure, which DFT may not use (18 atoms): 8 s on 4 vCPUs (AMD EPYC).", "r²SCAN single point, 2 runs (18 atoms): 13 s (5×5×5 k-mesh, light settings) and 17 s (45 k-points, spin-polarised) on 4 vCPUs (AMD EPYC).", "r²SCAN single point, 19 runs (spin-polarised): from 16 s (18 atoms, 128 k-points, light settings) to 4.4 min (36 atoms, 64 k-points, light settings) on 16 vCPUs, summing to 26 min.", "r²SCAN relaxation, 2 runs (18 atoms, spin-polarised): 59 s (5×5×5 k-mesh, 2 steps) and 95 s (72 k-points, 6 steps) on 16 vCPUs (Intel Xeon).", "r²SCAN single point with band energies, 3 runs (18 atoms, spin-polarised): from 25 s (48 k-points, bands at 14 k-points) to 78 s (5×5×5 k-mesh, bands at 115 k-points) on 16 vCPUs (Intel Xeon), summing to 2.6 min.", "r²SCAN+SOC single point with band energies, 2 runs (18 atoms, 48 k-points): 2.7 min (bands at 14 k-points) and 6.0 min (with a search for the band edges over many further k-points) on 16 vCPUs.", "Together these used 11 vCPU-hours."]}}